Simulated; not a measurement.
{"formula": "V3RuIr2", "space_group": "P4/mmm", "property": "Bader charges", "method": {"name": "r²SCAN, with Bader's analysis of the density", "program": "our DFT code", "known_error": "In our tests on over 100 crystals, our DFT code's and VASP's mean charges of an element differed by 0.01 e in the median, and by about 0.3 e at most, in perchlorates, where our DFT code's match a calculation with all the electrons."}, "notes": ["A Bader charge is not an oxidation state: in a salt it's usually smaller, and in an alloy it also counts how the atoms share the space.", "Our own script averages the atoms' charges, and gives any maximum of the density on a bond between two like atoms of a non-metal or metalloid to those atoms.", "Electrons between the atoms, as in an electride, count as an atom's unless the density has a maximum there.", "The values leave out spin–orbit coupling.", "The remaining notes are on the crystal's structure and ground state.", "r²SCAN can give a metal moments that are too large, or that the real one lacks, and can choose the wrong order."], "structure": {"cell": {"a": 2.789, "c": 10.53}, "sites": [["V", "1a", 0, 0, 0], ["V", "2g", 0, 0, 0.3393], ["Ru", "1d", 0.5, 0.5, 0.5], ["Ir", "2h", 0.5, 0.5, 0.1722]], "relaxed_in": "r²SCAN", "starting_structure": "a calculated one from the Alexandria database"}, "values": {"mean_charges_e": {"V": 1.17, "Ru": -1.06, "Ir": -1.22}, "mean_basin_volumes_Å3": {"V": 9.2, "Ru": 17.0, "Ir": 18.6}}, "ground_state": {"method": "r²SCAN", "program": "our DFT code", "energy_above_hull_meV_per_atom": 86, "magnetic_order": "antiferromagnetic"}, "run_times": {"this_property": ["Our DFT code, r²SCAN single point with Bader charges (6 atoms, 1,296 k-points, spin-polarised): 3.0 min on 4 vCPUs (Intel Xeon)."]}}